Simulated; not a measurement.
{"formula": "ScZrZn6", "space_group": "P-6m2", "property": "relaxed structure and formation energy", "method": {"name": "r²SCAN", "program": "dft", "known_error": "On alloys and other crystals with few anions or none in our tests, it missed measured formation enthalpies by 0.05 eV per atom and volumes by 1.5% on average. Its competing phases and elements may have used any of our builds. Put on one zero, their energies agreed within 0.13 meV per atom in nine of ten, but about one magnetic run in fifty ended in another state."}, "notes": ["A learned potential took the relaxation's first steps, and DFT finished it. No distortion of lower symmetry was looked for, except any that an order of spins or orbitals brings, so the crystal may be unstable against one.", "The hull is built from a list of measured and predicted phases of these elements, in the same method. Most of those were relaxed by a learned potential and then loosely by DFT, which in a few left the potential's cell as it was.", "In our tests the cohesive energies of 22 transition metals missed by 0.4 eV per atom on average, and a compound carries its elements' errors in proportion.", "The states at the Fermi level are averaged over about 0.1 eV.", "A label such as Zn1 counts that element's sites, in the structure's order.", "The formation energy is relative to hcp Sc (ferromagnetic in r²SCAN, unlike the real metal; the moments lower that metal by about 40 meV per Sc atom), ω-Zr (lower in r²SCAN than its usual form) and hcp Zn."], "structure": {"cell": {"a": 5.841, "c": 4.34}, "sites": [["Sc", "1a", 0, 0, 0], ["Zr", "1d", "1/3", "2/3", 0.5], ["Zn", "3j", 0.51, 0.49, 0], ["Zn", "3k", 0.8253, 0.1747, 0.5]], "relaxed_in": "r²SCAN", "before_relaxation": {"source": "a calculated one from the Alexandria database", "space_group": "P-6m2", "cell": {"a": 5.894, "c": 4.397}, "sites": [["Sc", "1a", 0, 0, 0], ["Zr", "1d", "1/3", "2/3", 0.5], ["Zn", "3j", 0.5087, 0.4913, 0], ["Zn", "3k", 0.8266, 0.1734, 0.5]]}}, "values": {"formation_energy_eV_per_atom": -0.326, "energy_above_hull_meV_per_atom": 15, "cohesive_energy_eV_per_atom": 2.64, "band_gap_eV": 0.0, "states_at_fermi_level_per_eV_per_atom": 0.34, "unenhanced_sommerfeld_coefficient_mJ_per_K2_per_mol_of_atoms": 0.81, "density_g_per_cm3": 6.84, "volume_Å3_per_atom": 16.03, "magnetic_order": "none", "dimensions_of_bonding": 3, "is_polar": false, "nearest_neighbours_Å": {"Zn–Zn": 2.69, "Sc–Zn": 2.8, "Zr–Zn": 2.81}, "neighbours": {"Sc": "12 Zn (6 at 2.80 and 6 at 2.92 Å) [anticuboctahedron]", "Zr": "12 Zn (6 at 2.81 and 6 at 2.92 Å) [anticuboctahedron]", "Zn1": "8 Zn (4 at 2.69, 2 at 2.75 and 2 at 3.10 Å), 2 Zr at 2.81 Å and 2 Sc at 2.92 Å [anticuboctahedron]", "Zn2": "8 Zn (4 at 2.69, 2 at 2.78 and 2 at 3.06 Å), 2 Sc at 2.80 Å and 2 Zr at 2.92 Å [anticuboctahedron]"}, "lowest_mixture_of_other_formulas": [{"formula": "ScZn3", "space_group": "Pnma", "share_of_atoms": 0.5, "formation_energy_eV_per_atom": -0.359, "structure_is_by_analogy": true}, {"formula": "ZrZn3", "space_group": "P6_3/mmc", "share_of_atoms": 0.5, "formation_energy_eV_per_atom": -0.322, "structure_is_from": "the Materials Project"}], "energy_above_that_mixture_meV_per_atom": 15}, "notes_on_the_results": {"notes": ["Another structure of this formula, one from OQMD in space group Amm2, lies 1 meV per atom above the crystal, which counts as a tie, and has nearly the same volume.", "No lower state came from starting with parallel or opposed spins."]}, "run_times": {"relaxation_and_ground_state": ["The learned potential PET-MAD, first guess at the structure, which DFT may not use (8 atoms): 20 s on 4 vCPUs (AMD EPYC).", "r²SCAN single point, 7 runs: from 11 s (8 atoms, 96 k-points, spin-polarised) to 34 s (16 atoms, 144 k-points, spin-polarised, light settings) on 4 vCPUs (AMD EPYC), summing to 2.1 min.", "r²SCAN single point, 2 runs (16 atoms, 144 k-points, spin-polarised, light settings): 15 to 19 s each on 16 vCPUs (AMD EPYC).", "r²SCAN relaxation (8 atoms, 441 k-points, 5 steps): 19 s on 4 vCPUs (AMD EPYC).", "r²SCAN single point with band energies (8 atoms, 441 k-points, bands at 152 k-points): 17 s on 4 vCPUs (AMD EPYC).", "Together these used 21 vCPU-minutes."]}}